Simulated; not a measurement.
{"formula": "RbLaPo2", "space_group": "R-3m", "property": "Bader charges", "method": {"name": "r²SCAN+rVV10, with Bader's analysis of the density", "program": "our DFT code", "known_error": "In our tests on over 100 crystals, our DFT code's and VASP's mean charges of an element differed by 0.01 e in the median, and by about 0.3 e at most, in perchlorates, where our DFT code's match a calculation with all the electrons."}, "notes": ["A Bader charge is not an oxidation state: in a salt it's usually smaller, and in an alloy it also counts how the atoms share the space.", "Our own script averages the atoms' charges, and gives any maximum of the density on a bond between two like atoms of a non-metal or metalloid to those atoms.", "The values leave out spin–orbit coupling.", "The remaining notes are on the crystal's structure and ground state.", "Nearly all the compounds of Po from which the hull is built are copies of like elements' compounds, so a missing competing phase is likelier than usual.", "Without spin–orbit coupling, the gap in r²SCAN+rVV10 of a compound of Pb, Bi or Po can be far wider than the real one, as it is in PbTe and Bi₂Te₃.", "With spin–orbit coupling a gap in r²SCAN+rVV10 is usually too narrow, so it needn't be nearer the real one than the gap without."], "structure": {"cell": {"a": 4.798, "c": 25.787}, "sites": [["Rb", "3a", 0, 0, 0], ["La", "3b", 0, 0, 0.5], ["Po", "6c", 0, 0, 0.2375]], "relaxed_in": "r²SCAN+rVV10", "starting_structure": "a guess, made by putting other elements into another crystal's structure, with its cell estimated from like compounds, by learned potentials and a fit to DFT's volumes"}, "values": {"mean_charges_e": {"Rb": 0.77, "La": 1.7, "Po": -1.23}, "mean_basin_volumes_Å3": {"Rb": 30.7, "La": 25.0, "Po": 57.9}}, "ground_state": {"method": "r²SCAN+rVV10", "program": "our DFT code", "energy_above_hull_meV_per_atom": 0, "magnetic_order": "none"}, "run_times": {"this_property": ["Our DFT code, r²SCAN+rVV10 single point with Bader charges (4 atoms, 256 k-points): 15 s on 4 vCPUs (Intel Xeon)."]}}